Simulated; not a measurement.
{"formula": "WFe5", "space_group": "F-43m", "property": "orbital make-up of the electronic states", "method": {"name": "r²SCAN, with Löwdin's projections of the states", "program": "our DFT code", "known_error": "In our tests on 61 crystals, our DFT code and VASP agreed within 0.05 eV on a centre and 1 point on a share nine times in ten, but another choice of orbitals often changes a share by 10 to 60% of itself, and typically moves a centre by 0.1 eV, or by 0.3 for an early metal's d and 0.7 for a metal's p."}, "notes": ["Our DFT code projects the states on free atoms' orbitals, made orthogonal by Löwdin's method, and our own script averages over energy, so counts and shares are approximate.", "A shell's centre is the mean energy of the middle 80% of its filled states, over all its element's atoms, and its marks are the means around their 10% and 90% points. Its count includes its share of the bonds, so a formally empty shell has one too.", "Energies are from the Fermi level, and states are counted down to −12 eV, or −17 for W 5d. A shell may have gaps between its marks, so its centre is a mean and needn't be a level. Weight in a distant band can pull a mark far out, and the centre too.", "Densities of states are of both spins, and are converged to about 5%, except beside narrow peaks and in dips. Those at the Fermi level are averaged over about 0.1 eV, so beside a steep edge they take in its tail.", "The rest of the states lies in shells that aren't named, such as most elements' outer s, or in no orbital, as between the atoms. Most metals' empty p shells aren't projected on, so their neighbours' counts and shares take in part of that weight.", "These states are calculated without spin–orbit coupling, which would split W 5d.", "The remaining notes are on the crystal's structure and ground state.", "r²SCAN puts the magnetic metals Cr, Fe and Co too low in energy beside many of their compounds, so one that has been made can seem unstable, most of all where that element is among its competing phases.", "The magnetic orders were compared without spin–orbit coupling, which is strong on W, and can change which is lowest.", "r²SCAN can give a metal moments that are too large, or that the real one lacks, and can choose the wrong order."], "caution": "The crystal's structure or ground state is in some doubt; see the notes after the results.", "values": {"filled_shells": {"W 5d": {"electrons_per_atom": 5.1, "centre_eV": -3.14, "lower_mark_eV": -5.2, "upper_mark_eV": -1.0}, "Fe 3d": {"electrons_per_atom": 6.7, "centre_eV": -2.92, "lower_mark_eV": -5.0, "upper_mark_eV": -1.1}}, "states_at_the_fermi_level_per_eV_per_atom": 0.94, "mean_states_per_eV_per_atom_in_ranges_from_the_fermi_level": {"−1.5 to 0 eV": 0.76, "−0.3 to 0 eV": 0.76, "0 to 0.3 eV": 1.1, "0 to 1.5 eV": 0.99}, "shares_at_the_fermi_level_percent": {"Fe 3d": 73, "W 5d": 17, "the rest": 10}, "states_at_the_fermi_level_per_eV_per_atom_of_its_element": {"W 5d": 0.96, "Fe 3d": 0.83}}, "structure": {"cell": {"a": 6.675}, "sites": [["W", "4a", 0, 0, 0], ["Fe", "4c", 0.25, 0.25, 0.25], ["Fe", "16e", 0.6249, 0.6249, 0.6249]], "relaxed_in": "r²SCAN", "starting_structure": "a calculated one from the Alexandria database"}, "ground_state": {"method": "r²SCAN", "program": "our DFT code", "energy_above_hull_meV_per_atom": 171, "magnetic_order": "ferrimagnetic"}, "notes_on_the_results": {"notes": ["Within 1.5 eV of the Fermi level the density of states, per eV and atom and averaged over about 0.1 eV, is highest (1.98) at the lower end of that range. Within 1.5 eV of the Fermi level it is lowest (0.34) at −0.85 eV.", "The remaining notes are on the crystal's structure and ground state.", "Another structure of this formula, one from Alexandria in space group P4/mmm, lies 98 meV per atom below the crystal."]}, "run_times": {"this_property": ["Our DFT code, r²SCAN single point with density of states (6 atoms, 9×9×9 k-mesh, 17×17×17 k-mesh for the density of states, spin-polarised): 2.1 min on 4 vCPUs (Intel Xeon)."]}}